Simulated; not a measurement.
{"formula": "NiPd3Si4", "space_group": "P2_1/m", "property": "orbital make-up of the electronic states", "method": {"name": "r²SCAN, with Löwdin's projections of the states", "program": "our DFT code", "known_error": "In our tests on 61 crystals, our DFT code and VASP agreed within 0.05 eV on a centre and 1 point on a share nine times in ten, but another choice of orbitals often changes a share by 10 to 60% of itself, and typically moves a centre by 0.1 eV, or by 0.3 for an early metal's d and 0.7 for a metal's p."}, "notes": ["Our DFT code projects the states on free atoms' orbitals, made orthogonal by Löwdin's method, and our own script averages over energy, so counts and shares are approximate.", "A shell's centre is the mean energy of the middle 80% of its filled states, over all its element's atoms, and its marks are the means around their 10% and 90% points. Its count includes its share of the bonds, so a formally empty shell has one too.", "Energies are from the Fermi level, and states are counted down to −12 eV, or −17 for Si 3p. A shell may have gaps between its marks, so its centre is a mean and needn't be a level. Weight in a distant band can pull a mark far out, and the centre too.", "Densities of states are of both spins, and are converged to about 5%, except beside narrow peaks and in dips. Those at the Fermi level are averaged over about 0.1 eV, so beside a steep edge they take in its tail.", "The rest of the states lies in shells that aren't named, such as most elements' outer s, or in no orbital, as between the atoms. Most metals' empty p shells aren't projected on, so their neighbours' counts and shares take in part of that weight."], "values": {"filled_shells": {"Ni 3d": {"electrons_per_atom": 8.9, "centre_eV": -2.86, "lower_mark_eV": -4.6, "upper_mark_eV": -1.6}, "Pd 4d": {"electrons_per_atom": 9.2, "centre_eV": -4.71, "lower_mark_eV": -6.9, "upper_mark_eV": -2.7}, "Si 3p": {"electrons_per_atom": 2.8, "centre_eV": -4.49, "lower_mark_eV": -8.4, "upper_mark_eV": -1.2}}, "states_at_the_fermi_level_per_eV_per_atom": 0.26, "mean_states_per_eV_per_atom_in_ranges_from_the_fermi_level": {"−1.5 to 0 eV": 0.28, "−0.3 to 0 eV": 0.25, "0 to 0.3 eV": 0.3, "0 to 1.5 eV": 0.32}, "shares_at_the_fermi_level_percent": {"Si 3p": 44, "Pd 4d": 21, "Ni 3d": 17, "the rest": 18}, "states_at_the_fermi_level_per_eV_per_atom_of_its_element": {"Ni 3d": 0.35, "Pd 4d": 0.15, "Si 3p": 0.23}}, "structure": {"cell": {"a": 5.471, "b": 3.431, "c": 12.009, "beta": 90.19}, "sites": [["Ni", "2e", 0.0029, 0.25, 0.1501], ["Pd", "2e", 0.0065, 0.25, 0.6601], ["Pd", "2e", 0.501, 0.25, 0.0936], ["Pd", "2e", 0.5048, 0.25, 0.5995], ["Si", "2e", 0.1565, 0.25, 0.9619], ["Si", "2e", 0.1767, 0.25, 0.463], ["Si", "2e", 0.6821, 0.25, 0.2787], ["Si", "2e", 0.6971, 0.25, 0.7975]], "relaxed_in": "r²SCAN", "starting_structure": "an ordered model of a disordered alloy, made by putting other elements into a structure from the Materials Project or the Crystallography Open Database and relaxing it with the learned potential PET-OMat"}, "ground_state": {"method": "r²SCAN", "program": "our DFT code", "energy_above_hull_meV_per_atom": 37, "magnetic_order": "none"}, "notes_on_the_results": {"notes": ["Within 1.5 eV of the Fermi level the density of states, per eV and atom and averaged over about 0.1 eV, is highest (0.43) at the lower end of that range. Within 1.5 eV of the Fermi level it is lowest (0.24) at −0.40 eV."]}, "run_times": {"this_property": ["Our DFT code, r²SCAN single point with density of states (16 atoms, 210 k-points, 1,368-point k-mesh for the density of states): 45 s on 16 vCPUs (AMD EPYC)."]}}